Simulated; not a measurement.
{"formula": "Pr(SO4)(OH)", "space_group": "P2_1/c", "property": "relaxed structure and formation energy", "method": {"name": "r²SCAN", "program": "our DFT code", "known_error": "On compounds of trivalent lanthanides with 4f in the core in our tests, it missed measured volumes by 1.5% and five formation enthalpies by 0.1 eV per atom on average. Its competing phases and elements may have used any of our builds. Put on one zero, their energies agreed within 0.13 meV per atom in nine of ten, but about one magnetic run in fifty ended in another state."}, "notes": ["A learned potential took the relaxation's first steps, and DFT finished it. No distortion of lower symmetry was looked for, except any that an order of spins or orbitals brings, so the crystal may be unstable against one.", "The hull is built from a list of measured and predicted phases of these elements, in the same method. Most of those were relaxed by a learned potential and then loosely by DFT, which in a few left the potential's cell as it was.", "A label such as O1 counts that element's sites, in the structure's order.", "Our list of phases has no other structure of this formula, so none was compared.", "Pr is calculated as trivalent, with its 4f electrons held in the core, so their moment and levels are left out. Its PAW file is pslibrary's, regenerated with an added f projector that was set by agreement with VASP.", "Holding 4f in the core leaves false steps in formation energy from one lanthanide to the next. In our tests against measurement, and relative to La₂O₃, the sesquioxides in plain r²SCAN are bound too weakly by 0.4 eV for each Pr, 0.25 for Nd and 0.1 for Sm, and too strongly by up to 0.1 for Tb to Er and 0.2 for Tm. Gd's and Lu's, with 4f in the valence, are 0.15 and 0.2 too weak on that scale. The steps are smaller in alloys. The energy above the hull mostly cancels these steps. A frozen 4f shell overstates the lanthanides' contraction. In our r²SCAN tests against measured cells, insulators' volumes were typically 2% too large with Pr or Nd and 1 to 2% too small with Dy to Tm, against 0.5% too large with Y, La or Lu. Pr's filled 4f level can really lie above the anions' bands, and narrow the gap greatly. Pr₂O₃'s measured optical gap is 3.9 eV (quoted by Boust et al., arXiv:2110.00400), while in our test HSE06 gave 5.3 with Pr's 4f shell frozen.", "The gap in r²SCAN is usually too narrow, unless a real 4f level lies inside it."], "structure": {"cell": {"a": 4.52, "b": 12.578, "c": 7.091, "beta": 111.38}, "sites": [["Pr", "4e", 0.1636, 0.0653, 0.3017], ["H", "4e", 0.2096, 0.6542, 0.972], ["S", "4e", 0.4031, 0.1448, 0.8857], ["O", "4e", 0.198, 0.0688, 0.9482], ["O", "4e", 0.2254, 0.2438, 0.816], ["O", "4e", 0.2368, 0.586, 0.0402], ["O", "4e", 0.3055, 0.6653, 0.441], ["O", "4e", 0.4696, 0.0953, 0.7162]], "relaxed_in": "r²SCAN", "before_relaxation": {"source": "a measured one from the Crystallography Open Database", "space_group": "P2_1/c", "cell": {"a": 4.493, "b": 12.492, "c": 7.066, "beta": 111.27}, "sites": [["Pr", "4e", 0.1609, 0.0651, 0.3019], ["H", "4e", 0.1876, 0.6537, 0.9589], ["S", "4e", 0.4041, 0.1452, 0.8873], ["O", "4e", 0.198, 0.0695, 0.9505], ["O", "4e", 0.2268, 0.2445, 0.8168], ["O", "4e", 0.2353, 0.5859, 0.0396], ["O", "4e", 0.3036, 0.6663, 0.4389], ["O", "4e", 0.4717, 0.0948, 0.7183]]}}, "values": {"formation_energy_eV_per_atom": -2.266, "energy_above_hull_meV_per_atom": 0, "band_gap_eV": 6.15, "gap_is_direct": false, "least_direct_gap_eV": 6.36, "density_g_per_cm3": 4.49, "volume_Å3_per_atom": 11.73, "magnetic_order_without_4f_moments": "none", "dimensions_of_bonding": 3, "is_polar": false, "nearest_neighbours_Å": {"H–O": 0.97, "S–O": 1.46, "Pr–O": 2.42}, "neighbours": {"Pr": "9 O at 2.42 to 2.78 Å [1 more O at 3.47 Å]", "H": "1 O at 0.97 Å, facing 1 O at 2.34 Å (O–H···O 156°)", "S": "4 O at 1.46 to 1.51 Å", "O1 and O5": "1 S at 1.48 to 1.51 Å and 2 Pr at 2.56 to 2.78 Å", "O2 and O4": "1 S at 1.46 to 1.47 Å and 1 Pr at 2.42 to 2.53 Å", "O3": "1 H at 0.97 Å and 3 Pr (1 at 2.47, 1 at 2.49 and 1 at 2.54 Å)"}, "shortest_distances_of_other_pairs_Å": {"Pr–Pr": 3.69}, "lowest_mixture_of_other_formulas": [{"formula": "Pr2(SO4)3", "space_group": "C2/c", "share_of_atoms": 0.531, "formation_energy_eV_per_atom": -2.301, "structure_is_from": "the Materials Project"}, {"formula": "Pr2O2(SO4)", "space_group": "C2/c", "share_of_atoms": 0.281, "formation_energy_eV_per_atom": -2.883, "structure_is_by_analogy": true}, {"formula": "H2O", "space_group": "Cmc2_1", "share_of_atoms": 0.188, "formation_energy_eV_per_atom": -1.045, "structure_is_from": "the Materials Project"}], "energy_above_that_mixture_meV_per_atom": -37}, "measured": ["Measured at 90 K: a = 4.493 Å, b = 12.492 Å, c = 7.066 Å and β = 111.27° (Zehnder et al., Inorganic Chemistry, 2011; COD 4324278). The relaxed volume is 1.6% larger. In the measured cell, the relaxed fractional coordinates put every atom but H within 0.02 Å of its measured place, and every H within 0.11 Å. A measured place of H is often rough, above all where it was found with X-rays, which hardly see H and put it too near the atom that it is bonded to.", "Measured: volume 11.59 Å³/atom (293 K, diffraction).", "Measured: volume 11.55 Å³/atom (90 K, diffraction)."], "notes_on_the_results": {"notes": ["Through its 9 O, Pr shares a face with 1 Pr, edges with 2 Pr, and corners with 2 Pr and 6 S. Through its 4 O, S shares corners with 6 Pr.", "The formation energy is relative to double hcp Pr, H₂ molecules, orthorhombic S₈ and O₂ molecules.", "The relaxed crystal is itself among the listed phases, one from the Materials Project, and the Materials Project or the COD lists a sample in its space group.", "No moments survive from a start with parallel spins.", "The band gap is indirect, from the zone-boundary point k = (0.5, 0.5, −0.5) to Γ. The least direct gap lies at Γ. Here k is in the reciprocal axes of the conventional cell."]}, "run_times": {"relaxation_and_ground_state": ["The learned potential PET-OMat, first guess at the structure, which DFT may not use (32 atoms): 16 s on 4 vCPUs (AMD EPYC).", "Our DFT code, r²SCAN single point, 2 runs (32 atoms): 13 s (24 k-points, spin-polarised) and 17 s (96 k-points) on 16 vCPUs (AMD EPYC).", "Our DFT code, r²SCAN relaxation (32 atoms, 24 k-points, 7 steps): 16 s on 16 vCPUs (AMD EPYC).", "Our DFT code, r²SCAN single point with band energies, 3 runs (32 atoms, 24 k-points): from 8 s (bands at 10 k-points) to 16 s (bands at 79 k-points) on 16 vCPUs (AMD EPYC), summing to 33 s.", "Together these used 22 vCPU-minutes."]}}